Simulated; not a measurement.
{"formula": "Li2PbPuCl8", "space_group": "P-1", "property": "electric field gradients and quadrupole couplings", "method": {"name": "r²SCAN+U (U = 1 eV on Pu)", "program": "dft", "known_error": "In our tests on 74 crystals, none a known magnet or with a U, 83 quadrupole couplings lay typically 10% from the measured ones, but small ones can be far off, and in four salts with nearly degenerate d orbitals Fe's Mössbauer splittings were mostly 1.6 to 3 times too large."}, "notes": ["The gradients are for atoms at rest. Vzz is the tensor's principal value of largest size. A coupling is the size of eQVzz/h, for the isotope's tabulated quadrupole moment Q (Stone, IAEA, INDC(NDS)-0833, 2021). A site's number counts its element's sites in the structure's order.", "Spin–orbit coupling is left out, which can move the gradients at and beside Pb and Pu. In our tests it moved some heavy elements' by next to nothing, and Bi's in Bi₂Se₃ by over half.", "We haven't compared a gradient at Pb with measurement, so the known error doesn't cover it.", "The gradients are those of the magnetic state, whose order, uneven filling of the orbitals or slight distortion can give a site a gradient or an asymmetry that the structure's symmetry forbids. Where it makes a site's atoms differ, the largest is given. An NQR line leaves out the hyperfine field of that order, which would split it.", "The remaining notes are on the crystal's structure and ground state.", "r²SCAN+U can choose the wrong magnetic order, or give one to a crystal that really has none."], "caution": "Some of these results are doubtful; see the notes after them.", "values": {"sites": {"Li": {"Vzz_1e21_V_per_m2": 0.082, "asymmetry": 0.24, "isotope": "7Li", "quadrupole_coupling_size_MHz": 0.079, "highest_NQR_line_MHz": 0.04}, "Pb": {"Vzz_1e21_V_per_m2": -20.4, "asymmetry": 0.89}, "Pu": {"Vzz_1e21_V_per_m2": null}, "Cl1": {"Vzz_1e21_V_per_m2": -6.54, "asymmetry": 0.44, "Vzz_axis": "at 83° to its shortest bond (to Pu)", "isotope": "35Cl", "quadrupole_coupling_size_MHz": 12.9, "highest_NQR_line_MHz": 6.67}, "Cl2": {"Vzz_1e21_V_per_m2": -5.94, "asymmetry": 0.42, "Vzz_axis": "at 63° to its shortest bond (to Li)", "isotope": "35Cl", "quadrupole_coupling_size_MHz": 11.7, "highest_NQR_line_MHz": 6.04}, "Cl3": {"Vzz_1e21_V_per_m2": 6.28, "asymmetry": 0.63, "Vzz_axis": "towards a neighbouring Pu", "isotope": "35Cl", "quadrupole_coupling_size_MHz": 12.4, "highest_NQR_line_MHz": 6.6}, "Cl4": {"Vzz_1e21_V_per_m2": 5.06, "asymmetry": 0.34, "Vzz_axis": "at 53° to its shortest bond (to Li)", "isotope": "35Cl", "quadrupole_coupling_size_MHz": 10.0, "highest_NQR_line_MHz": 5.1}}}, "structure": {"cell": {"a": 6.415, "b": 6.656, "c": 8.59, "alpha": 72.09, "beta": 89.29, "gamma": 79.52}, "sites": [["Li", "2i", 0.4586, 0.36, 0.1735], ["Pb", "1a", 0, 0, 0], ["Pu", "1b", 0, 0, 0.5], ["Cl", "2i", 0.1211, 0.2223, 0.672], ["Cl", "2i", 0.1103, 0.2469, 0.2129], ["Cl", "2i", 0.3681, 0.7536, 0.5625], ["Cl", "2i", 0.4074, 0.7329, 0.0545]], "relaxed_in": "r²SCAN+U (U = 1 eV on Pu)", "starting_structure": "a calculated one from the Alexandria database"}, "ground_state": {"method": "r²SCAN+U", "program": "dft", "energy_above_hull_meV_per_atom": 30, "magnetic_order": "ferromagnetic", "kind_of_order_is_decided_in_this_method": false}, "notes_on_the_results": {"notes": ["In 10²¹ V/m², Vzz comes out as −32.4 (asymmetry 0.76) at Pu. That isn't given as a value, since the f shell may be partly filled, and this calculation can't be relied on for which of its orbitals are filled.", "By Löwdin's projections, Cl1's p orbital along the axis of Vzz holds 1.85 electrons, and the two across it 1.74 each on average; Cl2's p orbital along the axis of Vzz holds 1.88 electrons, and the two across it 1.78 each on average; Cl3's p orbital along the axis of Vzz holds 1.72 electrons, and the two across it 1.84 each on average. These counts move charge from anions to cations, so they compare only between sites with like neighbours, and to about 0.03 electron. In our tests an imbalance of under 0.2 electron followed the gradient poorly.", "Where the asymmetry is near 1, Vzz's sign and axis say little.", "The remaining notes are on the crystal's structure and ground state.", "The ground state's moments on plutonium are the spins alone, without the orbital moments that spin–orbit coupling brings. The real moments on plutonium, and their order, may be quite different, or they may vanish.", "The magnetic order is undecided, since the lowest states are too close to rank with confidence.", "The gap depends on the order: in r²SCAN+U and on the same k-points, another state, with opposed spins and no net moment, has a gap that is 0.07 eV wider.", "The electrons with a U may settle in several states, and this is the lowest that a search found in this cell."]}, "run_times": {"this_property": ["r²SCAN+U single point with electric field gradients (12 atoms, 120 k-points, spin-polarised): 70 s on 16 vCPUs (Intel Xeon).", "r²SCAN+U single point (12 atoms, 120 k-points, spin-polarised): 33 s on 16 vCPUs (AMD EPYC).", "Together these used 27 vCPU-minutes."]}}